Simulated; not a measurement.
{"material": "amorphous SiO₂/largely crystalline HfO₂ with an oxide layer of 75% Rb and 25% Ga", "family": "dipole layers between amorphous silica and largely crystalline hafnia", "design": {"dopant": "Ga", "codopant": "Rb", "share": 75}, "added_cations_1e14_per_cm2": {"Ga": 1.81, "Rb": 5.44}, "method": "Learned potentials made this structure. NEP89 quenched the two films, and PET-MAD relaxed them, and then, with every mass set to 25 u, melted the middle of the stack at 5000 K, held it at 3200 K for 4.5 ps, cooled it to 1400 K in 9 ps and then to 100 K, and relaxed it. r²SCAN at 500 eV (PAW, Γ point, dipole correction) then relaxed it for up to 12 steps, towards 0.12 eV/Å. Atoms tagged 0 stayed where the potentials put them, and those tagged 2 moved as one body. The undoped stacks' and crystalline oxides' values were calculated beforehand in the DFT code, with the same PAW files. A threshold shift is the vacuum step of a blank, which is the same stack with a layer of HfO₂, less this stack's.", "check_against_measurements": "This method missed its check: for six elements, differences between mean shifts were 0.32 V off, where 0.25 was allowed and predicting no change gives 0.44. That supports a large change's direction, and not its size. The other quantities are unchecked. No measured shift was compared for Ga. No measured shift was compared for Rb.", "limits": "There is no silicon channel, gate metal or fixed charge, and the layer was put at the interface by hand. The potentials have no explicit long-range electrostatics. PET-MAD's energies favour large dipoles more than r²SCAN's do, so it probably exaggerates differences between layers. The slab's free faces can set its gap. The melt's height is fixed by an assumed volume for each oxide, which the added thickness mostly repeats.", "note": "This is one small glass. Its step scatters from glass to glass by 0.6 to 1.2 V, depending on the layer, so only the mean of many is a prediction. A state's shares are as the DFT code divides it among the atoms, and another division would give other shares.", "zero_of_the_shifts": "The blank only adds HfO₂ to HfO₂, which should shift nothing, yet its vacuum step lies 0.26 ± 0.05 V from that of the stack with no layer, for an unknown cause. So the zero of these shifts is unsure by about that much, and those from the blank were mostly more negative than the measured ones.", "threshold_shift_of_all_cells_V": {"mean": -1.394, "standard_error": 0.114, "cells": 125, "mean_from_the_stack_with_no_layer": -1.127}, "r2SCAN": {"vacuum_step_hafnia_less_silica_eV": 0.633, "slab_gap_eV": 3.608, "highest_filled_state_shares": {"Si": 0.0, "O": 0.94, "Hf": 0.05, "Rb": 0.0, "Ga": 0.0}, "lowest_empty_state_shares": {"Si": 0.22, "O": 0.67, "Hf": 0.0, "Rb": 0.09, "Ga": 0.01}, "threshold_shift_V": -1.594, "largest_force_left_eV_per_angstrom": 0.114, "dopants": {"Ga": {"effective_coordination_number": 3.98, "oxygen_bond_angstrom": 1.853, "share_of_its_oxygens_on_Si": 0.12, "share_of_its_oxygens_on_Hf": 0.88}, "Rb": {"effective_coordination_number": 4.98, "oxygen_bond_angstrom": 2.868, "share_of_its_oxygens_on_Si": 0.56, "share_of_its_oxygens_on_Hf": 0.48}}, "Si_O_Si_bridges": 46, "oxygens_on_one_Si": 4, "O_O_bonds": 0}, "structure_from_the_learned_potentials": {"cell_angstrom": [10.5, 10.5, 29.0], "elements": "Si O Si O O Si Si O Si O O O O Si O Si O O O O Si O Si O O Si Si Si O O O O Si O O Si O O O Si O O O Si O Si O O O O O O O Si Si O O O O O O O Si Si Si O Si O O Si O O Hf Hf Hf Hf Hf O O O Hf Hf O Hf Hf O O O O O O Hf O O O O O O Hf Hf O Hf O O O O O O Hf O O O Hf O Hf O Hf Hf O O O O O Hf O Hf O O O O O Hf Hf O Hf Hf O O O O O O O O Rb O Rb O Ga Rb O O Ga O Rb O Rb Rb", "tags": "11110010100100000000010111100001010100101010001010110011000111111111001122212222211122112112121211111212111212122212112122121212122112212111212211111111111111", "positions_angstrom": [[6.937, 4.668, 9.026], [5.226, 2.436, 11.906], [1.376, 1.974, 11.022], [0.233, 9.568, 10.367], [0.617, 8.298, 5.649], [5.634, 7.336, 8.33], [5.386, 3.986, 12.44], [6.863, 6.361, 8.779], [0.484, 4.978, 11.452], [8.092, 10.269, 7.725], [0.619, 5.64, 5.785], [5.074, 8.148, 9.641], [3.835, 1.949, 5.159], [0.667, 4.243, 6.615], [4.625, 6.351, 7.504], [8.202, 0.136, 6.131], [4.425, 3.103, 7.4], [7.179, 9.641, 5.319], [0.771, 4.534, 8.213], [8.822, 2.155, 8.359], [4.677, 1.736, 8.238], [5.693, 4.081, 9.725], [8.435, 2.931, 6.992], [2.682, 9.338, 9.504], [6.928, 4.537, 12.316], [3.132, 6.048, 11.334], [4.204, 1.405, 11.206], [1.352, 7.004, 6.245], [7.817, 1.752, 6.008], [5.42, 7.312, 5.157], [9.778, 3.491, 6.292], [9.599, 4.756, 12.255], [3.579, 0.453, 5.802], [8.429, 2.41, 11.844], [2.006, 3.444, 6.182], [3.881, 8.886, 10.488], [9.753, 10.49, 5.65], [1.272, 7.04, 7.878], [3.472, 7.656, 11.522], [5.799, 8.831, 5.724], [4.434, 10.234, 11.276], [2.869, 7.014, 5.696], [2.769, 1.809, 11.854], [7.788, 0.97, 8.774], [6.238, 1.427, 8.562], [0.658, 9.84, 6.147], [8.282, 4.492, 10.023], [2.009, 0.063, 5.592], [0.252, 6.026, 10.204], [0.725, 9.852, 7.756], [7.835, 0.436, 10.298], [6.862, 0.569, 12.964], [3.978, 0.544, 7.38], [3.627, 3.347, 6.004], [0.139, 10.02, 11.994], [1.397, 1.235, 9.559], [5.976, 8.555, 7.316], [4.214, 4.76, 5.406], [7.401, 4.099, 7.516], [9.032, 10.089, 12.343], [1.787, 5.622, 12.228], [3.972, 1.746, 9.663], [8.266, 4.006, 11.572], [1.328, 5.84, 8.988], [8.032, 0.826, 11.899], [4.35, 5.174, 11.904], [1.282, 10.138, 9.264], [0.973, 3.53, 10.894], [4.566, 9.791, 5.241], [4.319, 6.324, 5.901], [0.363, 1.171, 11.965], [2.76, 5.783, 9.757], [6.809, 4.413, 22.311], [9.397, 2.66, 23.41], [4.146, 9.662, 23.402], [0.032, 2.846, 19.573], [9.399, 9.66, 23.407], [8.25, 0.914, 23.835], [5.4, 6.161, 21.826], [2.678, 6.162, 22.022], [1.563, 4.413, 22.313], [5.452, 6.277, 19.612], [4.151, 4.553, 19.531], [7.588, 0.907, 17.963], [9.396, 6.159, 23.409], [5.44, 4.416, 23.786], [8.87, 10.207, 18.765], [1.252, 4.351, 20.246], [0.19, 7.915, 23.776], [3.556, 1.812, 19.437], [6.373, 0.915, 20.108], [1.563, 7.914, 22.306], [1.196, 9.546, 18.179], [8.248, 4.413, 23.837], [3.792, 4.076, 16.576], [0.189, 4.408, 23.783], [1.702, 6.146, 18.124], [3.171, 8.548, 16.446], [2.807, 8.02, 18.417], [2.204, 0.92, 18.336], [1.041, 2.516, 17.932], [6.812, 7.908, 22.307], [1.46, 7.898, 20.19], [2.676, 2.665, 22.026], [6.155, 2.684, 17.994], [4.254, 6.594, 17.896], [4.147, 7.91, 19.968], [0.151, 2.655, 21.827], [5.17, 2.77, 19.776], [7.93, 6.159, 22.016], [6.644, 7.985, 20.173], [5.397, 2.671, 21.826], [6.813, 0.913, 22.308], [2.676, 9.664, 22.014], [10.395, 9.396, 19.69], [5.439, 0.914, 23.774], [5.543, 3.359, 15.927], [5.423, 9.536, 19.742], [8.25, 7.906, 23.835], [6.824, 6.018, 18.22], [7.925, 2.665, 22.021], [2.999, 7.917, 23.833], [7.329, 4.141, 16.269], [4.146, 2.664, 23.412], [0.911, 0.928, 20.093], [1.56, 0.913, 22.308], [9.567, 7.627, 19.284], [2.999, 0.911, 23.833], [5.691, 9.3, 15.019], [0.148, 9.664, 21.822], [5.44, 7.913, 23.778], [4.436, 10.062, 16.48], [7.7, 4.27, 18.258], [2.999, 4.416, 23.843], [4.148, 6.164, 23.412], [0.323, 6.145, 19.652], [5.399, 9.659, 21.819], [6.115, 9.952, 17.817], [8.675, 2.418, 18.832], [6.654, 4.353, 20.167], [0.155, 6.158, 21.829], [8.077, 0.546, 16.044], [0.19, 0.908, 23.781], [7.922, 9.66, 22.025], [0.505, 9.762, 15.527], [1.013, 9.206, 12.971], [7.988, 7.99, 17.027], [9.568, 4.753, 18.887], [6.742, 0.316, 14.794], [6.541, 8.177, 12.548], [5.098, 3.971, 14.037], [2.881, 0.838, 16.445], [3.218, 5.03, 18.007], [3.758, 9.908, 18.558], [1.895, 2.856, 14.961], [5.438, 1.411, 15.58], [3.799, 6.628, 14.809], [9.071, 7.914, 8.904]]}, "structure_after_r2SCAN": {"cell_angstrom": [10.5, 10.5, 29.0], "elements": "Si O Si O O Si Si O Si O O O O Si O Si O O O O Si O Si O O Si Si Si O O O O Si O O Si O O O Si O O O Si O Si O O O O O O O Si Si O O O O O O O Si Si Si O Si O O Si O O Hf Hf Hf Hf Hf O O O Hf Hf O Hf Hf O O O O O O Hf O O O O O O Hf Hf O Hf O O O O O O Hf O O O Hf O Hf O Hf Hf O O O O O Hf O Hf O O O O O Hf Hf O Hf Hf O O O O O O O O Rb O Rb O Ga Rb O O Ga O Rb O Rb Rb", "tags": "11110010100100000000010111100001010100101010001010110011000111111111001122212222211122112112121211111212111212122212112122121212122112212111212211111111111111", "positions_angstrom": [[6.903, 4.661, 9.016], [5.218, 2.42, 11.797], [1.329, 1.931, 11.046], [0.102, 9.576, 10.289], [0.617, 8.298, 5.649], [5.634, 7.336, 8.33], [5.297, 3.95, 12.391], [6.863, 6.361, 8.779], [0.428, 4.944, 11.445], [8.092, 10.269, 7.725], [0.619, 5.64, 5.785], [5.026, 8.139, 9.617], [3.835, 1.949, 5.159], [0.667, 4.243, 6.615], [4.625, 6.351, 7.504], [8.202, 0.136, 6.131], [4.425, 3.103, 7.4], [7.179, 9.641, 5.319], [0.771, 4.534, 8.213], [8.822, 2.155, 8.359], [4.677, 1.736, 8.238], [5.608, 4.109, 9.635], [8.435, 2.931, 6.992], [2.607, 9.296, 9.52], [6.852, 4.49, 12.309], [3.084, 6.039, 11.333], [4.162, 1.376, 11.183], [1.352, 7.004, 6.245], [7.817, 1.752, 6.008], [5.42, 7.312, 5.157], [9.778, 3.491, 6.292], [9.53, 4.739, 12.236], [3.579, 0.453, 5.802], [8.377, 2.358, 11.888], [2.006, 3.444, 6.182], [3.828, 8.864, 10.487], [9.753, 10.49, 5.65], [1.272, 7.04, 7.878], [3.435, 7.638, 11.514], [5.799, 8.831, 5.724], [4.381, 10.213, 11.248], [2.869, 7.014, 5.696], [2.739, 1.796, 11.833], [7.788, 0.97, 8.774], [6.238, 1.427, 8.562], [0.658, 9.84, 6.147], [8.205, 4.42, 10.038], [2.009, 0.063, 5.592], [0.198, 5.992, 10.186], [0.725, 9.852, 7.756], [7.841, 0.421, 10.28], [6.713, 0.455, 12.851], [3.978, 0.544, 7.38], [3.627, 3.347, 6.004], [0.055, 9.943, 11.934], [1.353, 1.22, 9.569], [5.976, 8.555, 7.316], [4.214, 4.76, 5.406], [7.401, 4.099, 7.516], [8.97, 10.056, 12.357], [1.737, 5.591, 12.199], [3.932, 1.706, 9.634], [8.201, 3.949, 11.598], [1.301, 5.842, 8.994], [7.951, 0.769, 11.9], [4.333, 5.18, 11.826], [1.233, 10.13, 9.272], [0.884, 3.476, 10.917], [4.566, 9.791, 5.241], [4.319, 6.324, 5.901], [0.349, 1.08, 11.981], [2.724, 5.787, 9.75], [6.322, 4.28, 22.079], [8.909, 2.527, 23.178], [3.659, 9.529, 23.17], [-0.426, 2.708, 19.358], [8.911, 9.526, 23.175], [7.762, 0.78, 23.603], [4.913, 6.028, 21.595], [2.191, 6.029, 21.79], [1.075, 4.28, 22.082], [4.996, 6.138, 19.38], [3.67, 4.398, 19.303], [7.133, 0.774, 17.835], [8.908, 6.025, 23.177], [4.953, 4.282, 23.554], [8.416, 10.076, 18.606], [0.778, 4.22, 20.009], [-0.298, 7.782, 23.544], [3.106, 1.609, 19.251], [5.922, 0.776, 19.876], [1.075, 7.78, 22.074], [0.738, 9.396, 17.94], [7.761, 4.28, 23.606], [3.322, 3.905, 16.369], [-0.298, 4.275, 23.552], [1.228, 6.008, 17.878], [2.747, 8.398, 16.182], [2.348, 7.87, 18.175], [1.748, 0.76, 18.122], [0.596, 2.373, 17.719], [6.324, 7.774, 22.076], [1.005, 7.753, 19.945], [2.188, 2.532, 21.794], [5.674, 2.511, 17.786], [3.793, 6.426, 17.665], [3.673, 7.768, 19.718], [-0.336, 2.522, 21.596], [4.682, 2.631, 19.564], [7.443, 6.026, 21.784], [6.16, 7.86, 19.933], [4.909, 2.538, 21.594], [6.325, 0.78, 22.076], [2.188, 9.53, 21.782], [9.95, 9.248, 19.476], [4.951, 0.781, 23.543], [5.086, 3.148, 15.803], [4.945, 9.4, 19.514], [7.762, 7.772, 23.603], [6.387, 5.908, 17.999], [7.438, 2.531, 21.789], [2.512, 7.783, 23.601], [6.866, 3.967, 16.088], [3.659, 2.531, 23.18], [0.452, 0.787, 19.857], [1.073, 0.779, 22.076], [9.106, 7.495, 19.062], [2.512, 0.778, 23.602], [5.369, 9.13, 14.828], [-0.339, 9.531, 21.59], [4.953, 7.78, 23.547], [3.988, 9.922, 16.243], [7.246, 4.147, 18.056], [2.511, 4.283, 23.611], [3.66, 6.03, 23.18], [-0.149, 6.009, 19.424], [4.911, 9.525, 21.587], [5.659, 9.824, 17.594], [8.21, 2.305, 18.65], [6.173, 4.225, 19.929], [-0.332, 6.025, 21.597], [7.669, 0.484, 15.911], [-0.298, 0.774, 23.55], [7.435, 9.527, 21.794], [0.207, 9.488, 15.293], [0.924, 8.996, 12.782], [7.579, 7.9, 16.846], [9.134, 4.622, 18.594], [6.372, 0.181, 14.664], [6.492, 8.008, 12.535], [4.878, 3.882, 13.927], [2.426, 0.705, 16.222], [2.733, 4.876, 17.788], [3.296, 9.754, 18.291], [1.148, 2.813, 15.017], [4.969, 1.233, 15.296], [3.883, 6.486, 14.83], [9.06, 7.895, 8.853]]}, "run_times": ["melt and quench of 2 cells with the learned potential PET-MAD, 64 runs (158 atoms): 2,617 to 5,335 s each on 4 vCPUs (AMD EPYC, Intel Xeon).", "r²SCAN relaxation, 125 runs (158 atoms): 124 to 1,173 s each on 16 vCPUs (AMD EPYC, Intel Xeon).", "HSE06 single point, 4 runs (158 atoms): 615 to 832 s each on 16 vCPUs (Intel Xeon)."]}